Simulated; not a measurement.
{"formula": "RbLuO2", "space_group": "R-3m", "property": "point defect", "of": {"defect": "Ce on Lu's site"}, "method": {"name": "r²SCAN supercell at one k-point, searched from several starting structures in PBEsol, corrected for its size, and set against HSE06's band edges", "program": "VASP 6.6.1, with our DFT code for the band edges and the permittivity, and pydefect 0.10.1 for the correction", "known_error": "Levels of a 4f shell weren't checked against measurement, but in r²SCAN Eu's lay 1.1 and 2.9 eV nearer the valence band, in two crystals, than an empirical model of spectra puts them; formation energies were 0.5 eV off for Schottky and Frenkel pairs, nearly all in halides, and a like calculation of neutral oxygen vacancies was 0.8 eV off."}, "notes": ["Charges from +1 to −3 were calculated, in a supercell of 48 atoms whose images lie 9.6 Å apart. There, at one mean-value k-point, away from Γ, VASP relaxed 18 defect structures with PBEsol, and then, with r²SCAN, the best at each charge that the defect held. A relaxation stops, often at its first step in the second functional, once it is predicted to gain under 4 meV more in the first or 8 meV in the second, and that gain is counted. One that runs out of steps may have up to 50 meV left. The size correction (after Kumagai and Oba) uses a static permittivity of 9.8 to 16.7 by axis.", "Where Ce has a partly filled d or f shell, its levels are less sure, since r²SCAN misplaces such a shell. Spin–orbit coupling is left out, though it is strong in the f shell of Ce.", "The remaining notes are on the crystal's structure and ground state.", "The gap in r²SCAN is typically 20 to 30% too narrow, by our tests."], "caution": "Some of these results are doubtful; see the notes after them.", "values": {"host_band_gap_eV": 5.02, "stable_charges": [1, 0], "transition_levels": [{"charges": "+1/0", "above_valence_band_eV": 3.34, "below_conduction_band_eV": 1.68}], "formation_energy_with_fermi_level_at_valence_band_top_eV": {"+1": -3.03, "0": 0.31, "-1": 5.7}, "formation_energy_with_fermi_level_in_mid_gap_eV": -0.52, "growth_for_these_energies": {"favours_the_defect": "most", "chemical_potentials_from_elements_at_0_K_eV": {"Ce": -3.23, "Lu": -3.68}, "in_equilibrium_with": ["solid RbCeO₂ (structure by analogy)"]}, "unpaired_electrons": {"+1": 0, "0": 1}, "capture_of_a_carrier": {"charge_before": 0, "captures": "hole", "zero_phonon_line_eV": 3.34, "relaxation_energy_eV": 1.01, "mean_phonon_energy_meV": 58, "huang_rhys_factor": 17.3, "classical_barrier_to_nonradiative_capture_eV": 1.34, "emission_peak_if_radiative_eV": 2.33, "emission_width_at_300_K_eV": 0.64}}, "structure": {"cell": {"a": 3.4, "c": 19.464}, "sites": [["Rb", "3a", 0, 0, 0], ["Lu", "3b", 0, 0, 0.5], ["O", "6c", 0, 0, 0.2246]], "relaxed_in": "r²SCAN", "starting_structure": "a measured one from the Crystallography Open Database"}, "ground_state": {"method": "r²SCAN", "program": "our DFT code", "energy_above_hull_meV_per_atom": 0, "magnetic_order": "none"}, "notes_on_the_results": {"notes": ["Aligned by the mean electrostatic potential, HSE06's valence-band top lies 0.94 eV below r²SCAN's, and its conduction-band bottom 0.29 eV above r²SCAN's, whose gap is 3.78 eV with the supercell's settings. Unless it is said below, a deep level stays put while those edges move, so its depth changes by that edge's shift.", "No negative state was found to be stable in the gap (though the crossing (0/−1) lies only 0.36 eV inside the conduction band).", "At a charge of +1, it has 6 O at 2.27 Å, where Lu had 6 O at 2.26 Å. At a charge of 0, with one unpaired electron and 92% of the atoms' spin on one Ce, it has 6 O at 2.37 Å, where Lu had 6 O at 2.26 Å.", "At a charge of 0 the defect can capture a hole from the valence-band top, which frees 3.34 eV. The atoms then move, by 1.4 amu^½ Å in mass-weighted distance, and give 1.01 eV to phonons, so the emission peaks at 2.33 eV. Of that relaxation, 0.42 eV is the correction for the cell's size, mostly for the ions' polarisation beyond it. The motion and its forces are only those within the cell. By the forces that set off that motion, the phonons' mean energy is 58 meV, and so the Huang–Rhys factor is 17. That makes the band 0.57 eV wide at half its height in the cold, and 0.64 eV at 300 K. The two states' parabolas cross 1.3 eV up, which is the classical barrier to capture without light. Any error in HSE06's gap passes into these energies. Stiff modes rule the phonons' mean energy, so the Huang–Rhys factor is a lower bound. This isn't the light of a transition within Ce's own d or f shells, which wasn't calculated. In our tests in GaN, this method's emission peaks were 0.15 to 0.9 eV too low.", "With the Fermi level at the valence-band top, the formation energy is 18.25 eV at a charge of −3. By these runs that charge is never stable, and in a larger cell the defect may not keep it.", "O₂ is taken as no richer than at 1000 K and 1 bar, and all else is at 0 K. With the Fermi level less than 3.03 eV above the valence-band top its energy is below zero, so it would form until it had pushed the Fermi level back.", "At a charge of −1, where it isn't stable, the last carriers may be the band's own, which only so small a cell holds near the defect. Only the nearest neighbours are listed, so longer bonds may be left out. HSE06 often makes so wide a gap too narrow, by a few tenths of an eV or, in the widest, by over 2 eV, so levels may lie further from one edge or both than is given, and one just inside the true gap may be missed. The edges' error also passes into the formation energies of charged states, and of those with a shallow or localised carrier.", "Another form of this crystal is 2 meV per atom lower, so this one may be unstable to a distortion that this supercell can't hold."]}, "run_times": {"this_property": ["Our DFT code, r²SCAN single point (4 atoms, 196 k-points): 6 s on 4 vCPUs (Intel Xeon).", "Our DFT code, HSE06 single point with band energies (4 atoms, 100 k-points, bands at 1 k-point): 11 s on 16 vCPUs (Intel Xeon).", "Our DFT code, r²SCAN single point with band energies (4 atoms, 432 k-points, bands at 4 k-points): 5 s on 4 vCPUs (Intel Xeon).", "Our DFT code, r²SCAN DFPT Γ-point phonons, permittivity and Born charges with their ground state (4 atoms, 196 k-points, further k-points of its own for the field's response): 21 s on 4 vCPUs (AMD EPYC).", "pydefect, finite-size charge corrections, 23 runs: 1 to 3 s each on 4 vCPUs, summing to 48 s.", "Its runs, timed or not, include those on the perfect crystal, and any on an element, but not those behind its hull of competing phases."]}}